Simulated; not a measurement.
{"formula": "ScGe", "space_group": "Cmcm", "property": "core-level shift in X-ray photoemission", "of": {"line": "Ge 3d", "reference": "germanium, in space group 227"}, "method": {"name": "r²SCAN without spin–orbit coupling, with a core electron lifted to the Fermi level on one atom in a supercell of 48 atoms, and the valence electrons relaxed (ΔSCF). Our own script subtracts the reference crystal's result", "program": "VASP 6.6.1, with our DFT code and pydefect 0.10.1 for a charged supercell's images", "known_error": "In our tests on 43 lines of metals it missed the measured shifts by 0.3 eV on average, and Pd's and Pt's in intermetallics were about 0.6 too high."}, "notes": ["The reference is counted from its valence band's top, so the shift is higher than it would be from its Fermi level, by up to its gap. The reference's hole is corrected for its periodic images, and that is subtracted with it.", "A positive shift is a higher binding energy than the reference's. The initial-state part is from the level's depth in the ground state, and the screening part is positive where the hole is screened less well than in the reference. Satellites, vibrations and surfaces are left out.", "The level's depth is from the crystal's own cell, and the screening part from two runs of the supercell with the same settings, with the hole and without. There the hole's atom is a species of its own, and the others may have softer PAW files.", "The reference was calculated at its measured structure."], "values": {"binding_energy_from_the_fermi_level_eV": 28.59, "binding_energy_shift_eV": -0.77, "initial_state_part_eV": -0.48, "screening_part_eV": -0.29, "counted_from": "the Fermi level", "reference_counted_from": "the valence band's top"}, "structure": {"cell": {"a": 4.013, "b": 10.085, "c": 3.768}, "sites": [["Sc", "4c", 0, 0.1364, 0.25], ["Ge", "4c", 0, 0.4102, 0.25]], "relaxed_in": "r²SCAN", "starting_structure": "a calculated one from the Materials Project"}, "ground_state": {"method": "r²SCAN", "program": "our DFT code", "energy_above_hull_meV_per_atom": 0, "magnetic_order": "none"}, "run_times": {"this_property": ["Our DFT code, r²SCAN DFPT permittivity and Born charges with their ground state (2 atoms, 9×9×9 k-mesh, 9×9×9 k-mesh for the density and further k-points of its own for the field's response): 6 s on 4 vCPUs (AMD EPYC).", "pydefect, image-charge correction: 3 s on 4 vCPUs (AMD EPYC).", "Its runs, timed or not, include those on its reference."]}}